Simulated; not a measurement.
{"formula": "MoCo5", "space_group": "P-62m", "property": "plasma frequency and Fermi velocity", "method": {"name": "r²SCAN", "program": "The DFT code and BoltzTraP2 26.3.1", "known_error": "In our tests on 28 metals, its plasma frequencies missed the measured ones by 13% in the median and were mostly too high, most of all in the magnets Fe and FeSn, at 1.7 and 2.6 times the measured."}, "notes": ["BoltzTraP2 interpolated the bands from 576 irreducible k-points. The sums over the Fermi surface are at 300 K, without spin–orbit coupling. The plasma frequency is Drude's, unscreened. All electrons are taken to have one mean free path λ, which isn't calculated. Correlations that make electrons heavier are left out.", "These are the figures of the magnetic order that is given, and can change much with that order.", "The remaining notes are on the crystal's structure and ground state.", "r²SCAN puts the magnetic metals Cr, Fe and Co too low in energy beside many of their compounds, so one that has been made can seem unstable, most of all where that element is among its competing phases.", "r²SCAN can give a metal moments that are too large, or that the real one lacks, and can choose the wrong order."], "values": {"plasma_frequency_eV": 3.9, "rms_fermi_velocity_1e5_m_per_s": 2.67, "resistivity_times_mean_free_path_1e-16_ohm_m2": 9.39, "lowest_plasma_frequency_eV": 3.69, "highest_plasma_frequency_eV": 4.28, "resistivity_times_mean_free_path_along_best_axis_1e-16_ohm_m2": 7.27, "resistivity_times_mean_free_path_along_worst_axis_1e-16_ohm_m2": 11.0, "spin_polarisation_of_current_percent": -7}, "structure": {"cell": {"a": 4.374, "c": 4.1}, "sites": [["Mo", "1a", 0, 0, 0], ["Co", "2c", "1/3", "2/3", 0], ["Co", "3g", 0.3498, 0, 0.5]], "relaxed_in": "r²SCAN", "starting_structure": "a calculated one from the Alexandria database"}, "ground_state": {"method": "r²SCAN", "program": "dft", "energy_above_hull_meV_per_atom": 174, "magnetic_order": "ferromagnetic"}, "notes_on_the_results": {"notes": ["The plasma frequency is 3.69 eV in the ab plane and 4.28 along c, with a root mean square of 3.90.", "The resistivity times λ is 11.0 × 10⁻¹⁶ Ω m² in the ab plane and 7.27 along c, with a harmonic mean of 9.39.", "The mean plasma frequency is 2.66 eV for the majority spin and 2.85 eV for the minority spin, which add in squares. In these sums the two spins have 0.26 and 0.67 states per eV and atom, with root-mean-square velocities of 3.44 and 2.30 × 10⁵ m/s. With one relaxation time, the current's spin polarisation is 7%, in favour of the minority spin."]}, "run_times": {"this_property": ["r²SCAN single point with band energies (6 atoms, 12×12×12 k-mesh, bands at 96 k-points, spin-polarised): 37 s on 4 vCPUs (Intel Xeon).", "r²SCAN single point with band energies, 4 runs (6 atoms, 12×12×12 k-mesh, spin-polarised): from 16 s (bands at 243 k-points) to 30 s (bands at 576 k-points) on 16 vCPUs (Intel Xeon), summing to 94 s.", "BoltzTraP2, band interpolation and Boltzmann transport, 3 runs (6 atoms): from 6 s (13 bands, 96 irreducible k-points) to 11 s (14 bands, 576 irreducible k-points) on 4 vCPUs (AMD EPYC), summing to 25 s.", "Together these used 29 vCPU-minutes."]}}